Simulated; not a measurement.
{"formula": "Na2Au2Si", "space_group": "C2/c", "property": "Mössbauer parameters", "of": {"nucleus": "197Au"}, "method": {"name": "r²SCAN", "program": "dft", "known_error": "Those of linear gold(I) were 11 to 38% too small, and those of square-planar gold(III) up to 1.9 mm/s off, most of all where the measured one is near zero."}, "notes": ["Spin–orbit coupling is left out, which can move the gradients at and beside Au. In our tests it moved some heavy elements' by next to nothing, and Bi's in Bi₂Se₃ by over half.", "The line was fitted to shifts from −1.47 to +2.45 mm/s, so one outside that range may be further off."], "structure": {"cell": {"a": 9.591, "b": 5.778, "c": 7.821, "beta": 99.59}, "sites": [["Na", "8f", 0.1534, 0.116, 0.1603], ["Au", "8f", 0.1243, 0.3622, 0.4992], ["Si", "4e", 0, 0.5914, 0.25]], "relaxed_in": "r²SCAN", "starting_structure": "a calculated one from the Alexandria database"}, "values": {"sites": {"Au": {"isomer_shift_mm_per_s": null, "quadrupole_splitting_mm_per_s": 3.77, "Vzz_1e21_V_per_m2": 35.0, "asymmetry": 0.29, "Vzz_axis": "at 88° to its shortest bond (to Si)"}}}, "ground_state": {"method": "r²SCAN", "program": "dft", "energy_above_hull_meV_per_atom": 49, "magnetic_order": "none"}, "notes_on_the_results": {"notes": ["The parameters are for atoms at rest. Velocities are for the γ ray of 77.3 keV. The splitting has the sign of eQVzz, for the ground level's tabulated quadrupole moment Q of +547 mb (Stone, IAEA, INDC(NDS)-0833, 2021).", "At Au the isomer shift comes out as +4.40 mm/s.", "By Löwdin's projections in the DFT code, Au's d orbitals hold 9.69 electrons, and dxy + dx²−y² − (dxz + dyz)/2 − dz² is −0.12, with z along the axis of Vzz. These counts move charge from anions to cations, so they compare only between sites with like neighbours, and to about 0.03 electron. A positive imbalance makes Vzz more positive, but uneven p orbitals, which aren't counted, often outweigh it.", "The isomer shift is against a source in Pt, from the density at the nucleus by a straight line that is fitted to the measured shifts of 12 sites. It misses those by nearly a fifth of their range, so the shift isn't given as a value.", "The remaining notes are on the crystal's structure and ground state.", "The crystal lies 49 meV per atom above another structure of this formula, one from our own calculations in space group Fdd2."]}, "run_times": {"this_property": ["r²SCAN single point with electric field gradients (10 atoms, 2,025 k-points): 43 s on 16 vCPUs (Intel Xeon).", "r²SCAN single point with electric field gradients on a coarser k-mesh as a check (10 atoms, 972 k-points): 2.5 min on 4 vCPUs (Intel Xeon).", "r²SCAN single point (10 atoms, 480 k-points): 8 s on 16 vCPUs (AMD EPYC).", "Together these used 24 vCPU-minutes."]}}